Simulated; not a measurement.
{"formula": "HgCdS2", "space_group": "R3m", "property": "quasiparticle band gap", "method": {"name": "G₀W₀ from r²SCAN, without phonons or spin–orbit coupling, but for the values that name the coupling", "program": "dft", "known_error": "In our tests on 16 semiconductors with heavy atoms, none an oxide, G₀W₀ from r²SCAN missed the measured band gap by 0.2 eV on average without spin–orbit coupling, and by 0.13 with it."}, "notes": ["For the gap with spin–orbit coupling, each band edge is moved as the coupling moves it in r²SCAN.", "The DFT code gives the quasiparticle levels, and our own scripts extrapolate them in plane waves and k-points and interpolate them onto a denser mesh of k-points."], "structure": {"cell": {"a": 4.156, "c": 20.303}, "sites": [["Hg", "3a", 0, 0, 0], ["Cd", "3a", 0, 0, 0.4991], ["S", "3a", 0, 0, 0.1258], ["S", "3a", 0, 0, 0.624]], "relaxed_in": "r²SCAN+rVV10", "starting_structure": "a calculated one from the Alexandria database"}, "values": {"band_gap_eV": 1.12, "gap_type": "direct", "valence_top_at": "Γ", "conduction_bottom_at": "Γ", "least_direct_gap_eV": 1.12, "numerical_error_eV": 0.08, "quasiparticle_weight_at_valence_top": 0.72, "quasiparticle_weight_at_conduction_bottom": 0.76, "gap_between_the_same_states_in_r²SCAN_eV": 0.54, "gap_between_the_same_states_with_bare_exchange_eV": 6.1, "band_gap_with_spin_orbit_eV": 1.09, "least_direct_gap_with_spin_orbit_eV": 1.09}, "ground_state": {"method": "r²SCAN+rVV10", "program": "dft", "energy_above_hull_meV_per_atom": 25, "band_gap_eV": 0.49, "band_gap_with_spin_orbit_eV": 0.46, "magnetic_order": "none"}, "notes_on_the_results": {"notes": ["G₀W₀ starts from r²SCAN without rVV10, whose gap on this structure is 0.54 eV.", "On 256 k-points, with the screening and the empty bands cut off at 100 eV, G₀W₀'s gap is an unconverged 0.89 eV. Extrapolating the mesh, from 108 and 256 points, changes that by +0.06 eV. Extrapolating the basis, by runs with harder PAW files and cutoffs of up to 400 eV on a coarser mesh, and by a remainder that is fitted to higher cutoffs in small cells, changes it by +0.17 eV. The numerical error is about ±0.08 eV, mostly from the k-mesh."]}, "run_times": {"this_property": ["G₀W₀@r²SCAN quasiparticle energies with their ground state, 6 runs (4 atoms): from 5 s (4 k-points, 256 bands, 100 eV screening cutoff) to 36 s (4 k-points, 1,865 bands, 400 eV screening cutoff) on 4 vCPUs (Intel Xeon), summing to 1.9 min.", "G₀W₀@r²SCAN quasiparticle energies with their ground state (4 atoms, 256 k-points, 256 bands, 100 eV screening cutoff): 48 s on 16 vCPUs (Intel Xeon).", "r²SCAN+rVV10 single point with band energies, 3 runs (4 atoms, 256 k-points): from 6 s (bands at 22 k-points) to 7 s (bands at 1 k-point) on 4 vCPUs (Intel Xeon), summing to 20 s.", "r²SCAN single point, 2 runs (4 atoms): 5 s (108 k-points) and 9 s (392 k-points) on 4 vCPUs (AMD EPYC).", "r²SCAN single point with band energies, 4 runs (4 atoms, 256 k-points): from 8 s (bands at 15 k-points) to 16 s (bands at 150 k-points) on 4 vCPUs (AMD EPYC), summing to 41 s.", "r²SCAN+SOC single point with band energies (4 atoms, 196 k-points, with a search for the band edges over many further k-points): 7 s on 16 vCPUs (Intel Xeon).", "r²SCAN single point with band energies (4 atoms, 256 k-points, bands at 1 k-point): 5 s on 4 vCPUs (Intel Xeon).", "Together these used 28 vCPU-minutes."]}}